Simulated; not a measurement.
{"formula": "NbF5", "space_group": "Pnma", "property": "electric field gradients and quadrupole couplings", "method": {"name": "r²SCAN+rVV10", "program": "dft", "known_error": "In our tests on 74 crystals, 83 quadrupole couplings of various elements lay typically 10% from the measured ones, and within 25% four times in five, though small ones can be far off."}, "notes": ["The gradients are for atoms at rest. Vzz is the tensor's principal value of largest size. A coupling is the size of eQVzz/h, for the isotope's tabulated quadrupole moment Q (Stone, IAEA, INDC(NDS)-0833, 2021). A site's number counts its element's sites in the structure's order.", "The remaining notes are on the crystal's structure and ground state.", "The gap of a halide in r²SCAN+rVV10 is typically 25 to 35% too narrow, by our tests."], "values": {"sites": {"Nb": {"Vzz_1e21_V_per_m2": -11.4, "asymmetry": 0.34, "Vzz_axis": "along b (towards a neighbouring F)", "isotope": "93Nb", "quadrupole_coupling_size_MHz": 88.0, "highest_NQR_line_MHz": 14.5}, "F1": {"Vzz_1e21_V_per_m2": 3.6, "asymmetry": 0.19}, "F2": {"Vzz_1e21_V_per_m2": 3.17, "asymmetry": 0.42}, "F3": {"Vzz_1e21_V_per_m2": 9.73, "asymmetry": 0.48}, "F4": {"Vzz_1e21_V_per_m2": 4.28, "asymmetry": 0.29}}}, "structure": {"cell": {"a": 5.345, "b": 8.64, "c": 8.018}, "sites": [["Nb", "4c", 0.2335, 0.25, 0.0594], ["F", "4c", 0.048, 0.25, 0.5303], ["F", "4c", 0.0547, 0.25, 0.8659], ["F", "4c", 0.4247, 0.25, 0.2905], ["F", "8d", 0.2247, 0.0384, 0.1034]], "relaxed_in": "r²SCAN+rVV10", "starting_structure": "a guess, made by putting other elements into another crystal's structure, and relaxing or resizing it with learned potentials"}, "ground_state": {"method": "r²SCAN+rVV10", "program": "dft", "energy_above_hull_meV_per_atom": 25, "magnetic_order": "none"}, "notes_on_the_results": {"notes": ["By Löwdin's projections, Nb's d orbitals hold 2.66 electrons, and dxy + dx²−y² − (dxz + dyz)/2 − dz² is −0.07, with z along the axis of Vzz. These counts move charge from anions to cations, so they compare only between sites with like neighbours, and to about 0.03 electron. A positive imbalance makes Vzz more positive, but uneven p orbitals, which aren't counted, often outweigh it.", "The remaining notes are on the crystal's structure and ground state.", "The crystal lies 25 meV per atom above another structure of this formula, one from the Materials Project in space group C2/m."]}, "run_times": {"this_property": ["r²SCAN+rVV10 single point with electric field gradients (24 atoms, 120 k-points): 10 s on 16 vCPUs (AMD EPYC).", "r²SCAN+rVV10 single point (24 atoms, 120 k-points): 13 s on 16 vCPUs (AMD EPYC).", "Together these used 6.1 vCPU-minutes."]}}